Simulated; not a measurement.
{"formula": "ErPdBi", "space_group": "F-43m", "property": "relaxed structure and ground state", "method": {"name": "B3LYP", "program": "our DFT code", "in_general": "The crystal is relaxed with density functional theory in our DFT code, a plane-wave PAW code, using B3LYP, a hybrid functional that was fitted to molecules, with a fifth of exact exchange, with spin. DFT starts from a learned potential's guess (PET-MAD or PET-OMat) where that lies near the starting structure, and from the starting structure too where the guess goes far. A few collinear magnetic orders are tried wherever a moment survives, and the relaxation keeps the starting symmetry unless such an order lowers it. All this is at 0 K, for perfectly ordered crystals, without zero-point energy, spin–orbit coupling, a Hubbard U or long-range dispersion forces. Here r²SCAN relaxes each crystal first and searches its magnetic orders. B3LYP then relaxes it again on a coarser k-mesh, and its energy is corrected to the usual mesh by the change that r²SCAN shows between the two. In HSE06, where we tested it, that leaves an error of about 2 meV per atom in an insulator, and up to 20 in a metal. Where both functionals give a crystal no moments and a gap of over 0.15 eV, and r²SCAN shows that the coarser mesh displaces its structure, that is corrected in the same way.", "caveats": ["Holding 4f in the core can leave false steps in formation energy against La and Lu, which keep it in the valence. We haven't measured them in B3LYP. A frozen 4f shell overstates the lanthanides' contraction. In our r²SCAN tests against measured cells, insulators' volumes were typically 2% too large with Pr or Nd and 1 to 2% too small with Dy to Tm, against 0.5% too large with Y, La or Lu.", "Our PAW files hold the 4f electrons of Er in the core, as those of a trivalent ion, so its 4f moments and levels are left out unless a method treats that shell by name."]}, "notes": ["Er is calculated as trivalent, with its 4f electrons held in the core, so their moment and levels are left out. Its PAW file is pslibrary's, regenerated by Quantum ESPRESSO 7.5's atomic code with an added f projector that was set by agreement with VASP.", "Holding 4f in the core can leave false steps in formation energy against La and Lu, which keep it in the valence. We haven't measured them in B3LYP. A frozen 4f shell overstates the lanthanides' contraction. In our r²SCAN tests against measured cells, insulators' volumes were typically 2% too large with Pr or Nd and 1 to 2% too small with Dy to Tm, against 0.5% too large with Y, La or Lu.", "B3LYP began from r²SCAN's result, and ran on a coarser k-mesh. Its energy is corrected to the usual mesh by the change that r²SCAN shows between the two, which in a metal leaves it uncertain by 5 to 20 meV per atom."], "caution": "Some of these results are doubtful; see the notes after them.", "values": {"volume_Å3_per_atom": 25.46, "density_g_per_cm3": 10.49, "magnetic_order_without_4f_moments": "none"}, "structure": {"cell": {"a": 6.735}, "sites": [["Er", "4a", 0, 0, 0], ["Pd", "4c", 0.25, 0.25, 0.25], ["Bi", "4b", 0.5, 0.5, 0.5]], "relaxed_in": "B3LYP", "starting_structure": "a calculated one from the Materials Project", "before_relaxation": {"space_group": "F-43m", "cell": {"a": 6.642}, "sites": [["Er", "4a", 0, 0, 0], ["Pd", "4c", 0.25, 0.25, 0.25], ["Bi", "4b", 0.5, 0.5, 0.5]]}}, "notes_on_the_results": {"notes": ["Relaxed ErPdBi: space group F-43m, 3 atoms in the primitive cell, 25.46 Å³ per atom, 10.49 g/cm³", "Neighbours: Er has 4 Pd at 2.92 Å and 6 Bi at 3.37 Å. Pd has 4 Er at 2.92 Å and 4 Bi at 2.92 Å. Bi has 4 Pd at 2.92 Å and 6 Er at 3.37 Å.", "Formation energy: −1.136 eV per atom, from hcp Er (space group P6_3/mmc), fcc Pd (space group Fm-3m, ferromagnetic in the lowest state that our search found in B3LYP, unlike the real metal) and rhombohedral Bi (space group R-3m).", "Magnetism: no moments. Er's 4f moment is left out, since its 4f electrons are held in the core. No lower state with moments came from a search in r²SCAN, or from a start with high spins in B3LYP.", "r²SCAN had relaxed the crystal to 24.33 Å³ per atom.", "Band gap (B3LYP): not settled. The run ends with no gap, but an unscreened hybrid keeps a slight overlap of bands that its start had, so a gap of a few tenths of an eV isn't ruled out."]}, "run_times": {"this_calculation": ["The learned potential PET-OMat, first guess at the structure, which DFT may not use (3 atoms): 15 s on 4 vCPUs (AMD EPYC).", "Our DFT code, r²SCAN single point, 6 runs (3 atoms): from 5 s (432 k-points, light settings) to 8 s (14×14×14 k-mesh) on 4 vCPUs, summing to 36 s.", "Our DFT code, r²SCAN relaxation, 2 runs (3 atoms): 7 s (8×8×8 k-mesh, 4 steps) and 17 s (14×14×14 k-mesh, 5 steps) on 4 vCPUs (Intel Xeon).", "Our DFT code, B3LYP single point, 3 runs (3 atoms, 7×7×7 k-mesh): from 39 s to 60 s (spin-polarised) on 16 vCPUs (Intel Xeon), summing to 2.5 min.", "Our DFT code, B3LYP relaxation (3 atoms, 7×7×7 k-mesh, 5 steps): 3.3 min on 16 vCPUs (Intel Xeon).", "Together these used 97 vCPU-minutes."]}}